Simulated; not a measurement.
{"formula": "RbCaI3", "space_group": "Cmcm", "property": "refractive index and optical absorption", "method": {"name": "r²SCAN+rVV10 by independent particles, moved to HSE06's gap, without excitons, local fields, phonons or spin–orbit coupling", "program": "dft", "known_error": "In our tests on 54 crystals with direct gaps over 1.2 eV, it missed the refractive index measured below the gap by 3% on average, while Abbe numbers were about a quarter too high, and absorption near the edge was often only half the measured."}, "notes": ["If p, d or f levels of I form a band edge, spin–orbit coupling mixes them, which can brighten a weak or forbidden transition, though not one that parity forbids, and can shrink the spread between polarisations.", "The onsets rest on HSE06's gap, which is too narrow in such halides, and leave out excitons, which lower a real edge and so take back part of that error. In our tests on five, that gap lay from 1.5 eV under the measured edge of absorption to 0.3 above it.", "Coordinates of k are in the reciprocal axes of the conventional cell.", "The remaining notes are on the crystal's structure and ground state.", "The gap of a halide in r²SCAN+rVV10 is typically 25 to 35% too narrow, by our tests.", "With spin–orbit coupling a gap in r²SCAN+rVV10 is usually too narrow, so it needn't be nearer the real one than the gap without."], "caution": "Some of these results are doubtful; see the notes after them.", "values": {"refractive_index_at_long_wavelengths": 1.87, "electronic_permittivity": 3.5, "refractive_index_at_589_nm": 1.92, "refractive_index_at_589_nm_by_polarisation": {"along a": 1.92, "along b": 1.91, "along c": 1.92}, "birefringence_at_long_wavelengths": 0.008, "birefringence_at_589_nm": 0.01, "abbe_number": 26, "onset_of_direct_absorption_at_1_per_μm_eV": 5.01, "onset_above_band_gap_eV": 0.37, "onset_of_direct_absorption_at_10_per_μm_eV": 5.68, "direct_absorption_at_589_nm_per_μm": 0, "efficiency_of_an_ideal_solar_cell_0.5_μm_thick_by_direct_absorption_percent": 0.0}, "structure": {"cell": {"a": 4.579, "b": 15.204, "c": 11.758}, "sites": [["Rb", "4c", 0, 0.2519, 0.25], ["Ca", "4a", 0, 0, 0], ["I", "4c", 0, 0.9374, 0.25], ["I", "8f", 0, 0.3635, 0.5504]], "relaxed_in": "r²SCAN+rVV10", "starting_structure": "a calculated one from the Alexandria database"}, "ground_state": {"method": "r²SCAN+rVV10", "program": "dft", "energy_above_hull_meV_per_atom": 0, "magnetic_order": "none"}, "notes_on_the_results": {"notes": ["Every transition is moved up by 0.67 eV, which makes the least direct gap 4.75 eV, as in HSE06. The band gap in HSE06 is 4.63 eV, and without phonons nothing is absorbed between the two.", "The transition across r²SCAN+rVV10's least direct gap, at the zone-boundary point k = (0, 1, 0), is weak: its Kane energy 2|p|²/m is 0.10 eV, as a mean over polarisations (0.31 along a, 0.00 along b and 0.00 along c). The first transition at that point whose mean Kane energy is 1 eV or more lies 0.90 eV higher.", "Some polarisation reaches 1 per μm at 4.89 eV, and at 5.46 eV all of them do, a spread of 0.57 eV. By axis, it is first reached at 4.89 eV along a, 5.24 eV along b and 5.46 eV along c.", "Up to 12 eV, the mean ε₂, smoothed by 0.1 eV, has peaks of 6.0 at 6.0 eV and 7.0 at 7.6 eV.", "Spin–orbit coupling, which is left out, narrows the least direct gap by 0.28 eV, and may move the onsets by as much."]}, "run_times": {"this_property": ["HSE06 single point with band energies (10 atoms, 12 k-points, bands at 3 k-points): 15 s on 16 vCPUs (Intel Xeon).", "r²SCAN+rVV10 single point with independent-particle optics (10 atoms, 48 k-points, 24-point k-mesh for the optics, 149 bands, k·p interpolation between the k-points): 2.0 min on 4 vCPUs (Intel Xeon).", "r²SCAN+rVV10 single point with independent-particle optics (10 atoms, 48 k-points, 1 k-point for the optics, 42 empty bands): 41 s on 4 vCPUs (Intel Xeon).", "Together these used 15 vCPU-minutes."]}}